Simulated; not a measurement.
{"formula": "Sb2O3", "space_group": "C2/m", "property": "band gap", "method": {"name": "HSE06, without phonons or spin–orbit coupling, but for the values that name the coupling", "program": "dft", "known_error": "In our tests on 31 oxides and halides of Zn, Cd, Ga, In, Ge, Sn or Sb, HSE06's gap was nearly always narrower than the measured one, by 0.55 eV on average."}, "notes": ["The change that spin–orbit coupling makes to the gap is from HSE06 made self-consistent with it.", "Coordinates of k are in the reciprocal axes of the conventional cell."], "structure": {"cell": {"a": 9.035, "b": 4.144, "c": 5.804, "beta": 124.77}, "sites": [["Sb", "4i", 0.2563, 0, 0.2793], ["O", "2a", 0, 0, 0], ["O", "4i", 0.2533, 0, 0.6218]], "relaxed_in": "r²SCAN+rVV10", "starting_structure": "a calculated one from the Alexandria database"}, "values": {"band_gap_eV": 2.57, "gap_type": "indirect", "valence_top_at": "Γ", "conduction_bottom_at": "zone-boundary point k = (0.5, 0.5, −0.5)", "least_direct_gap_eV": 2.87, "least_direct_gap_at": "Γ", "band_gap_with_spin_orbit_eV": 2.55, "least_direct_gap_with_spin_orbit_eV": 2.85}, "measured": ["Measured on Sb2O3 (senarmontite, Fd-3m): band gap 4.2 eV.", "Measured on Sb2O3 (Pccn): band gap 3.32 eV (powder, UV-Vis diffuse reflectance).", "Measured on Sb2O3 (Fd-3m): optical gap 4.0 eV (roughly, for indirect transitions, at an unstated temperature, by optical measurements).", "Measured on Sb2O3 (orthorhombic, Pccn): optical gap 3.3 eV."], "ground_state": {"method": "r²SCAN+rVV10", "program": "dft", "energy_above_hull_meV_per_atom": 65, "band_gap_eV": 2.04, "band_gap_with_spin_orbit_eV": 2.02, "magnetic_order": "none"}, "notes_on_the_results": {"notes": ["The remaining notes are on the crystal's structure and ground state.", "The crystal lies 65 meV per atom above another structure of this formula, a measured one (COD 9007587) in space group Pccn, whose strongest bonds, judged by their lengths, form a three-dimensional network.", "Another structure of this formula, a measured one (COD 9007609) in space group Fd-3m, made of separate Sb₄O₆ molecules, lies 61 meV per atom below the crystal."]}, "run_times": {"this_property": ["HSE06 single point with band energies, 2 runs (5 atoms): 5 s (45 k-points, bands at 1 k-point) and 9 s (108 k-points, bands at 4 k-points) on 16 vCPUs (Intel Xeon).", "HSE06+SOC single point with band energies (5 atoms, 45 k-points, bands at 1 k-point): 41 s on 16 vCPUs (Intel Xeon).", "Together these used 15 vCPU-minutes."]}}